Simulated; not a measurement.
{"formula": "Gd3CoAl3Si2", "space_group": "P-62m", "property": "altermagnetism and spin splitting", "method": {"name": "r²SCAN", "program": "dft", "known_error": "Its classing of a given order agreed with a second analysis for all 137 antiferromagnets in our tests, so it is as sure as the calculated order and structure."}, "notes": ["The remaining notes are on the crystal's structure and ground state.", "r²SCAN puts the magnetic metals Cr, Fe and Co too low in energy beside many of their compounds, so one that has been made can seem unstable, most of all where that element is among its competing phases.", "r²SCAN can give a metal moments that are too large, or that the real one lacks, and can choose the wrong order."], "structure": {"cell": {"a": 6.893, "c": 4.198}, "sites": [["Gd", "3f", 0.4046, 0, 0], ["Co", "1a", 0, 0, 0], ["Al", "3g", 0.7702, 0, 0.5], ["Si", "2d", "1/3", "2/3", 0.5]], "relaxed_in": "r²SCAN", "starting_structure": "a calculated one from the Open Quantum Materials Database"}, "values": {"is_altermagnet": false, "largest_spin_moment_within_a_sphere_μB": 7.08}, "ground_state": {"method": "r²SCAN", "program": "dft", "energy_above_hull_meV_per_atom": 16, "magnetic_order": "antiferromagnetic"}, "notes_on_the_results": {"notes": ["In the calculated order, Co spins are opposed in all of the Co–Co pairs at 4.20 Å. In the calculated order, Gd spins are opposed in 2/3 of the Gd–Gd pairs at 3.63 Å and in all at 4.20 Å. The real crystal's pattern can be another.", "It isn't an altermagnet, since a translation takes one spin's atoms to the other's, which makes the two spins' bands the same at every k-point. None of the orders that were searched is one."]}}